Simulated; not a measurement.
{"formula": "C12H19BiCl2N2", "space_group": "P-1", "property": "refractive index and optical absorption", "method": {"name": "r²SCAN with spin–orbit coupling, by independent particles, with the shift that would give HSE06's gap without the coupling, and without excitons, local fields or phonons", "program": "dft", "known_error": "In our tests it missed 15 measured gaps of compounds of Tl, Pb or Bi by 0.4 eV on average, mostly too low, and eight refractive indices were 4% too high."}, "notes": ["Each transition is smeared by 0.1 eV, which limits how well an onset is placed.", "Local fields, which are strong in a molecule or a molecular ion, would lower the index most along its bonds, and can halve the birefringence.", "The onsets rest on HSE06's gap, which is too narrow in such crystals, and leave out excitons, which lower a real edge and so take back much of that error, or reverse it. In our two tests, that gap lay 0.3 and 0.4 eV above the measured edge of absorption.", "The remaining notes are on the crystal's structure and ground state.", "Without spin–orbit coupling, the gap in r²SCAN+rVV10 of a compound of Pb, Bi or Po can be far wider than the real one, as it is in PbTe and Bi₂Te₃.", "With spin–orbit coupling a gap in r²SCAN+rVV10 is usually too narrow, so it needn't be nearer the real one than the gap without."], "values": {"refractive_index_at_long_wavelengths": 1.78, "electronic_permittivity": 3.17, "refractive_index_at_589_nm": 1.83, "refractive_index_at_589_nm_by_polarisation": {"at 3° from a": 1.77, "at 38° from b": 1.83, "at 22° from c": 1.89}, "birefringence_at_long_wavelengths": 0.108, "birefringence_at_589_nm": 0.122, "abbe_number": 22, "onset_of_direct_absorption_at_1_per_μm_eV": 4.38, "onset_above_band_gap_eV": 0.0, "onset_of_direct_absorption_at_10_per_μm_eV": 4.43, "direct_absorption_at_589_nm_per_μm": 0, "efficiency_of_an_ideal_solar_cell_0.5_μm_thick_by_direct_absorption_percent": 0.0}, "structure": {"cell": {"a": 8.143, "b": 10.122, "c": 10.248, "alpha": 66.32, "beta": 75.54, "gamma": 82.54}, "sites": [["N", "2i", 0.2095, 0.2253, 0.4335], ["N", "2i", 0.2822, 0.3389, 0.8356], ["H", "2i", 0.0069, 0.1466, 0.393], ["H", "2i", 0.032, 0.8396, 0.4331], ["H", "2i", 0.0327, 0.6819, 0.5922], ["H", "2i", 0.0614, 0.2295, 0.961], ["H", "2i", 0.0717, 0.4732, 0.8706], ["H", "2i", 0.2156, 0.441, 0.987], ["H", "2i", 0.2125, 0.9072, 0.0808], ["H", "2i", 0.2261, 0.3969, 0.2306], ["H", "2i", 0.2425, 0.7274, 0.9711], ["H", "2i", 0.2396, 0.1644, 0.0415], ["H", "2i", 0.2534, 0.0041, 0.4649], ["H", "2i", 0.2726, 0.8051, 0.7026], ["H", "2i", 0.2804, 0.2234, 0.2212], ["H", "2i", 0.2708, 0.5581, 0.7993], ["H", "2i", 0.4233, 0.3084, 0.2668], ["H", "2i", 0.4283, 0.0971, 0.4543], ["H", "2i", 0.4734, 0.577, 0.2475], ["H", "2i", 0.4848, 0.3074, 0.9415], ["H", "2i", 0.4785, 0.7655, 0.1957], ["C", "2i", 0.027, 0.2114, 0.4514], ["C", "2i", 0.1974, 0.2037, 0.938], ["C", "2i", 0.2052, 0.4603, 0.876], ["C", "2i", 0.2273, 0.943, 0.9635], ["C", "2i", 0.2262, 0.0896, 0.8751], ["C", "2i", 0.2435, 0.8412, 0.9011], ["C", "2i", 0.243, 0.1325, 0.7254], ["C", "2i", 0.2589, 0.8843, 0.7515], ["C", "2i", 0.2603, 0.031, 0.6628], ["C", "2i", 0.2897, 0.2928, 0.2782], ["C", "2i", 0.2921, 0.0829, 0.4993], ["C", "2i", 0.4648, 0.325, 0.8336], ["Bi", "2i", 0.2464, 0.3678, 0.5828], ["Cl", "2i", 0.0878, 0.6201, 0.2935], ["Cl", "2i", 0.4186, 0.683, 0.5144]], "relaxed_in": "r²SCAN+rVV10", "starting_structure": "a measured one from the Crystallography Open Database"}, "ground_state": {"method": "r²SCAN+rVV10", "program": "dft", "energy_above_hull_meV_per_atom": 164, "magnetic_order": "none"}, "notes_on_the_results": {"notes": ["Every transition is moved up by 0.73 eV, which without the coupling would make the least direct gap 4.70 eV, as in HSE06. The coupling narrows r²SCAN's least direct gap by 0.32 eV, to 3.65 eV, which the shift makes 4.38 eV. It narrows r²SCAN's band gap by 0.28 eV, and the same change turns the 4.66 eV in HSE06 into 4.38 eV.", "All polarisations reach 1 per μm together, at 4.38 eV.", "Up to 11 eV, the mean ε₂, smoothed by 0.1 eV, has peaks of 1.8 at 4.6 eV, 5.9 at 5.8 eV and 2.3 at 7.3 eV.", "Without the coupling, by the same functional and shift, absorption would reach 1 per μm at 4.70 eV, which is 0.04 eV above its band gap of 4.66 eV; the spread between polarisations would be 0.09 eV; the index at 589 nm would be 1.82; the Abbe number would be 24.8; a film's efficiency would be 0.0%."]}, "run_times": {"this_property": ["r²SCAN single point, 2 runs (72 atoms): 5 s (12 k-points) and 34 s (60 k-points) on 16 vCPUs.", "r²SCAN single point with band energies, 2 runs (72 atoms, 12 k-points): 23 s (bands at 29 k-points) and 44 s (bands at 70 k-points) on 16 vCPUs (Intel Xeon).", "HSE06 single point with band energies (72 atoms, 8 k-points, bands at 5 k-points): 48 s on 32 vCPUs (Intel Xeon).", "r²SCAN+SOC single point with band energies (72 atoms, 12 k-points, with a search for the band edges over many further k-points): 39 s on 16 vCPUs (Intel Xeon).", "r²SCAN+SOC single point with independent-particle optics (72 atoms, 12 k-points, 96-point k-mesh for the optics, 568 bands): 11 min on 16 vCPUs (Intel Xeon).", "r²SCAN single point with independent-particle optics, 2 runs (72 atoms, 284 bands): 98 s (36 k-points, k·p interpolation between the k-points) and 2.0 min (12 k-points, 96-point k-mesh for the optics) on 16 vCPUs (Intel Xeon).", "Together these used 4.9 vCPU-hours."]}}